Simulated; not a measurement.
{"formula": "Cs2Cd2O3", "space_group": "P2_1/c", "property": "electric field gradients and quadrupole couplings", "method": {"name": "r²SCAN", "program": "dft", "known_error": "In our tests on 74 crystals, 83 quadrupole couplings of various elements lay typically 10% from the measured ones, and within 25% four times in five, though small ones can be far off."}, "notes": ["The gradients are for atoms at rest. Vzz is the tensor's principal value of largest size. A coupling is the size of eQVzz/h, for the isotope's tabulated quadrupole moment Q (Stone, IAEA, INDC(NDS)-0833, 2021). A site's number counts its element's sites in the structure's order.", "The remaining notes are on the crystal's structure and ground state.", "The gap of an oxide of Zn, Cd, In or tetravalent Sn in r²SCAN is often half the real one."], "caution": "Some of these results are doubtful; see the notes after them.", "values": {"sites": {"Cs": {"Vzz_1e21_V_per_m2": -13.3, "asymmetry": 0.95, "isotope": "133Cs", "quadrupole_coupling_size_MHz": 1.1, "highest_NQR_line_MHz": 0.214}, "Cd": {"Vzz_1e21_V_per_m2": 8.28, "asymmetry": 0.27}, "O1": {"Vzz_1e21_V_per_m2": 11.8, "asymmetry": 0.11, "Vzz_axis": "towards a neighbouring Cd", "isotope": "17O", "quadrupole_coupling_size_MHz": 7.3, "highest_NQR_line_MHz": 2.19}, "O2": {"Vzz_1e21_V_per_m2": -8.01, "asymmetry": 0.62, "Vzz_axis": "at 85° to its shortest bond (to Cd)", "isotope": "17O", "quadrupole_coupling_size_MHz": 4.96, "highest_NQR_line_MHz": 1.4}}}, "structure": {"cell": {"a": 6.545, "b": 6.802, "c": 7.206, "beta": 115.4}, "sites": [["Cs", "4e", 0.1827, 0.1331, 0.419], ["Cd", "4e", 0.3366, 0.6166, 0.5779], ["O", "2a", 0, 0, 0], ["O", "4e", 0.4064, 0.6357, 0.2991]], "relaxed_in": "r²SCAN", "starting_structure": "a calculated one, made by putting other elements into a structure from the Materials Project or the Crystallography Open Database and relaxing it with the learned potential PET-OMat"}, "ground_state": {"method": "r²SCAN", "program": "dft", "energy_above_hull_meV_per_atom": 16, "magnetic_order": "none"}, "notes_on_the_results": {"notes": ["By Löwdin's projections, O1's p orbital along the axis of Vzz holds 1.58 electrons, and the two across it 1.76 each on average; O2's p orbital along the axis of Vzz holds 1.79 electrons, and the two across it 1.68 each on average. These counts move charge from anions to cations, so they compare only between sites with like neighbours, and to about 0.03 electron. In our tests an imbalance of under 0.2 electron followed the gradient poorly.", "Where the asymmetry is near 1, Vzz's sign and axis say little."]}, "run_times": {"this_property": ["r²SCAN single point with electric field gradients (14 atoms, 150 k-points): 8 s on 16 vCPUs (Intel Xeon).", "r²SCAN single point (14 atoms, 150 k-points): 14 s on 16 vCPUs (Intel Xeon).", "Together these used 5.9 vCPU-minutes."]}}